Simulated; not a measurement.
{"material": "amorphous SiO₂/largely crystalline HfO₂ with an oxide layer of 50% La and 50% U", "family": "dipole layers between amorphous silica and largely crystalline hafnia", "design": {"dopant": "U", "codopant": "La", "share": 50}, "added_cations_1e14_per_cm2": {"La": 3.63, "U": 3.63}, "method": "Learned potentials made this structure. NEP89 quenched the two films, and PET-MAD relaxed them, and then, with every mass set to 25 u, melted the middle of the stack at 5000 K, held it at 3200 K for 4.5 ps, cooled it to 1400 K in 9 ps and then to 100 K, and relaxed it. r²SCAN at 500 eV (PAW, Γ point, dipole correction) then relaxed it for up to 12 steps, towards 0.12 eV/Å. Atoms tagged 0 stayed where the potentials put them, and those tagged 2 moved as one body. The undoped stacks' and crystalline oxides' values were calculated beforehand in the DFT code, with the same PAW files. A threshold shift is the vacuum step of a blank, which is the same stack with a layer of HfO₂, less this stack's.", "check_against_measurements": "This method missed its check: for six elements, differences between mean shifts were 0.32 V off, where 0.25 was allowed and predicting no change gives 0.44. That supports a large change's direction, and not its size. The other quantities are unchecked. No measured shift was compared for U.", "limits": "There is no silicon channel, gate metal or fixed charge, and the layer was put at the interface by hand. The potentials have no explicit long-range electrostatics. PET-MAD's energies favour large dipoles more than r²SCAN's do, so it probably exaggerates differences between layers. The slab's free faces can set its gap. The melt's height is fixed by an assumed volume for each oxide, which the added thickness mostly repeats.", "note": "This is one small glass. Its step scatters from glass to glass by 0.6 to 1.2 V, depending on the layer, so only the mean of many is a prediction. A state's shares are as the DFT code divides it among the atoms, and another division would give other shares.", "zero_of_the_shifts": "The blank only adds HfO₂ to HfO₂, which should shift nothing, yet its vacuum step lies 0.26 ± 0.05 V from that of the stack with no layer, for an unknown cause. So the zero of these shifts is unsure by about that much, and those from the blank were mostly more negative than the measured ones.", "threshold_shift_of_all_cells_V": {"mean": -0.339, "standard_error": 0.064, "cells": 125, "mean_from_the_stack_with_no_layer": -0.081}, "r2SCAN": {"vacuum_step_hafnia_less_silica_eV": -1.362, "slab_gap_eV": 1.682, "highest_filled_state_shares": {"O": 0.93, "Si": 0.02, "Hf": 0.0, "La": 0.04, "U": 0.0}, "lowest_empty_state_shares": {"O": 0.1, "Si": 0.0, "Hf": 0.0, "La": 0.0, "U": 0.9}, "threshold_shift_V": -0.429, "largest_force_left_eV_per_angstrom": 0.112, "dopants": {"La": {"effective_coordination_number": 4.92, "oxygen_bond_angstrom": 2.392, "share_of_its_oxygens_on_Si": 0.61, "share_of_its_oxygens_on_Hf": 0.17}, "U": {"effective_coordination_number": 4.0, "oxygen_bond_angstrom": 1.988, "share_of_its_oxygens_on_Si": 0.17, "share_of_its_oxygens_on_Hf": 0.39}}, "Si_O_Si_bridges": 42, "oxygens_on_one_Si": 12, "O_O_bonds": 0}, "structure_from_the_learned_potentials": {"cell_angstrom": [10.5, 10.5, 30.0], "elements": "O O Si O Si O Si O O O O Si O Si O O Si O O O O O O Si O O O O Si O O O Si Si Si O O Si O O Si O Si O O Si Si O O Si O Si Si O Si Si O O O O O O O O O O O Si O O Si Si Hf O O Hf O Hf Hf O O O O O O Hf O Hf O O O O O Hf Hf O Hf Hf O O Hf Hf O O Hf Hf Hf O O Hf O Hf O O O O O O Hf Hf O O O Hf O Hf O O O O O O O O O O O O Hf O O O Hf Hf La O O O U La La O O La O U O O O O U O O O O O O O U O", "tags": "11100011000100101010111111001111011110100100110001010000101110011011010122222211221222221121222212211121121121211122221212121121112111112112112111111111111111111111111111", "positions_angstrom": [[7.45, 2.691, 10.393], [3.768, 5.675, 9.719], [9.737, 5.12, 12.147], [10.055, 2.446, 8.961], [4.059, 4.326, 6.011], [10.076, 6.903, 7.803], [4.447, 5.194, 11.067], [8.32, 7.607, 16.69], [9.13, 8.247, 5.924], [6.52, 6.773, 7.766], [8.006, 0.011, 5.856], [5.292, 9.463, 10.526], [5.602, 4.932, 5.945], [1.937, 6.441, 5.703], [1.632, 6.79, 9.49], [5.473, 0.71, 6.594], [5.577, 7.643, 12.595], [7.048, 4.171, 7.998], [6.994, 7.258, 11.961], [9.766, 10.467, 7.709], [9.091, 0.472, 10.218], [5.489, 8.047, 9.755], [4.81, 8.965, 11.992], [4.052, 1.396, 9.253], [5.22, 2.475, 8.956], [0.462, 4.768, 13.115], [3.003, 5.303, 5.165], [2.064, 6.485, 7.329], [1.887, 6.744, 16.267], [7.785, 0.919, 12.747], [1.493, 4.205, 8.985], [3.534, 4.079, 11.817], [3.913, 1.186, 6.438], [8.421, 7.691, 11.345], [6.476, 3.444, 9.392], [8.739, 9.152, 11.95], [8.361, 4.603, 12.81], [9.46, 9.825, 6.219], [5.853, 4.532, 10.566], [7.665, 1.368, 8.051], [1.809, 9.397, 5.961], [8.132, 7.768, 9.721], [6.841, 5.403, 6.943], [6.835, 9.361, 7.97], [0.351, 2.96, 17.407], [0.357, 3.482, 9.908], [6.793, 7.977, 8.825], [0.389, 10.054, 5.435], [3.007, 0.001, 5.728], [3.695, 2.006, 14.536], [3.948, 2.685, 5.719], [2.576, 5.37, 8.672], [1.074, 7.456, 8.164], [0.328, 6.162, 5.398], [9.141, 1.09, 8.725], [9.542, 6.713, 6.276], [2.652, 2.141, 13.229], [3.537, 4.511, 7.492], [4.398, 10.343, 9.548], [6.665, 10.26, 10.717], [9.864, 4.506, 10.621], [3.166, 1.264, 7.883], [1.465, 8.93, 7.524], [1.148, 2.769, 11.146], [4.695, 6.266, 12.297], [2.218, 7.992, 5.199], [1.182, 5.624, 17.188], [8.105, 0.052, 11.424], [8.254, 5.712, 6.163], [3.393, 1.774, 10.659], [6.946, 0.243, 7.1], [2.643, 2.716, 11.712], [9.796, 8.765, 24.397], [2.792, 2.268, 22.829], [8.041, 4.672, 24.824], [8.044, 0.858, 23.309], [9.79, 2.27, 22.826], [4.543, 0.858, 23.312], [4.523, 5.134, 19.438], [8.209, 10.427, 17.496], [2.792, 7.516, 22.812], [1.044, 9.91, 24.829], [9.7, 2.583, 15.082], [8.047, 9.914, 24.83], [9.794, 4.988, 23.009], [6.294, 8.766, 24.401], [6.292, 10.242, 23.02], [1.045, 6.103, 23.292], [8.168, 3.633, 20.626], [0.596, 10.402, 17.25], [4.54, 9.913, 24.835], [2.313, 5.976, 14.914], [9.799, 7.516, 22.809], [2.794, 3.521, 24.41], [6.293, 3.524, 24.405], [8.041, 2.228, 24.781], [2.778, 2.545, 20.64], [9.792, 3.522, 24.408], [9.795, 10.242, 23.014], [0.981, 8.072, 16.043], [4.604, 10.4, 19.323], [7.894, 5.098, 19.259], [4.545, 2.226, 24.785], [4.773, 2.155, 17.574], [6.29, 7.75, 20.685], [1.044, 0.857, 23.308], [9.774, 2.41, 20.802], [1.027, 8.915, 20.828], [1.044, 7.467, 24.768], [9.768, 7.582, 20.667], [1.044, 4.666, 24.826], [1.229, 5.222, 19.216], [4.756, 5.06, 17.302], [6.352, 1.122, 19.295], [6.294, 4.989, 23.004], [8.046, 7.474, 24.763], [6.289, 2.268, 22.825], [2.795, 4.986, 23.012], [2.767, 7.83, 20.681], [8.044, 6.106, 23.29], [2.783, 1.198, 15.611], [4.545, 4.67, 24.826], [8.03, 6.333, 21.128], [2.793, 8.764, 24.4], [1.014, 1.134, 21.164], [7.96, 10.307, 19.538], [1.039, 2.223, 24.782], [4.564, 6.414, 21.143], [8.103, 8.832, 20.956], [8.033, 1.117, 21.218], [6.296, 7.519, 22.811], [2.839, 6.468, 19.231], [2.846, 3.943, 19.13], [0.814, 3.643, 20.507], [9.025, 9.865, 15.093], [1.053, 6.365, 21.085], [4.547, 7.473, 24.763], [3.338, 9.276, 14.72], [6.23, 2.519, 20.718], [2.794, 10.241, 23.016], [6.317, 6.384, 19.184], [4.539, 1.163, 21.106], [4.544, 6.105, 23.291], [1.028, 10.4, 19.412], [6.896, 3.094, 12.613], [4.447, 8.952, 20.785], [2.66, 9.207, 18.81], [9.589, 6.72, 11.8], [2.857, 9.639, 16.443], [1.23, 3.867, 14.989], [6.76, 10.285, 14.804], [2.736, 1.112, 19.24], [3.831, 3.545, 15.092], [4.621, 6.118, 15.201], [8.201, 3.838, 17.634], [5.809, 3.315, 16.686], [5.196, 1.506, 14.193], [4.646, 10.074, 17.202], [6.15, 3.856, 19.132], [4.509, 3.682, 20.974], [9.574, 8.966, 16.777], [7.334, 1.804, 16.034], [9.778, 8.938, 19.037], [6.308, 9.144, 19.199], [9.753, 6.036, 19.209], [6.481, 4.403, 15.314], [3.301, 7.448, 16.731], [9.712, 1.178, 19.211], [9.25, 2.103, 16.878], [5.771, 7.92, 14.166]]}, "structure_after_r2SCAN": {"cell_angstrom": [10.5, 10.5, 30.0], "elements": "O O Si O Si O Si O O O O Si O Si O O Si O O O O O O Si O O O O Si O O O Si Si Si O O Si O O Si O Si O O Si Si O O Si O Si Si O Si Si O O O O O O O O O O O Si O O Si Si Hf O O Hf O Hf Hf O O O O O O Hf O Hf O O O O O Hf Hf O Hf Hf O O Hf Hf O O Hf Hf Hf O O Hf O Hf O O O O O O Hf Hf O O O Hf O Hf O O O O O O O O O O O O Hf O O O Hf Hf La O O O U La La O O La O U O O O O U O O O O O O O U O", "tags": "11100011000100101010111111001111011110100100110001010000101110011011010122222211221222221121222212211121121121211122221212121121112111112112112111111111111111111111111111", "positions_angstrom": [[7.486, 2.736, 10.404], [3.782, 5.707, 9.684], [9.718, 5.172, 12.02], [10.055, 2.446, 8.961], [4.059, 4.326, 6.011], [10.076, 6.903, 7.803], [4.389, 5.186, 11.048], [7.977, 7.509, 16.424], [9.13, 8.247, 5.924], [6.52, 6.773, 7.766], [8.006, 0.011, 5.856], [5.287, 9.48, 10.516], [5.602, 4.932, 5.945], [1.937, 6.441, 5.703], [1.635, 6.803, 9.492], [5.473, 0.71, 6.594], [5.605, 7.615, 12.562], [7.048, 4.171, 7.998], [7.017, 7.224, 11.946], [9.766, 10.467, 7.709], [9.087, 0.487, 10.225], [5.479, 8.062, 9.75], [4.892, 8.989, 12.016], [4.052, 1.413, 9.241], [5.276, 2.413, 8.92], [0.439, 4.715, 12.941], [3.003, 5.303, 5.165], [2.064, 6.485, 7.329], [1.542, 6.733, 16.045], [7.656, 0.905, 12.722], [1.488, 4.228, 8.942], [3.374, 4.177, 11.82], [3.913, 1.186, 6.438], [8.428, 7.718, 11.325], [6.481, 3.427, 9.391], [8.698, 9.178, 11.932], [8.347, 4.69, 12.708], [9.46, 9.825, 6.219], [5.762, 4.448, 10.588], [7.665, 1.368, 8.051], [1.809, 9.397, 5.961], [8.132, 7.774, 9.71], [6.841, 5.403, 6.943], [6.835, 9.361, 7.97], [0.02, 2.989, 17.205], [0.317, 3.54, 9.838], [6.793, 7.977, 8.825], [0.389, 10.054, 5.435], [3.007, 0.001, 5.728], [3.411, 1.936, 14.435], [3.948, 2.685, 5.719], [2.58, 5.386, 8.652], [1.074, 7.456, 8.164], [0.328, 6.162, 5.398], [9.141, 1.09, 8.725], [9.542, 6.713, 6.276], [2.488, 2.09, 13.086], [3.537, 4.511, 7.492], [4.313, 10.364, 9.631], [6.659, 10.285, 10.623], [9.823, 4.609, 10.481], [3.166, 1.264, 7.883], [1.465, 8.93, 7.524], [1.053, 2.795, 11.075], [4.672, 6.281, 12.256], [2.218, 7.992, 5.199], [0.744, 5.652, 16.932], [8.061, 0.072, 11.402], [8.254, 5.712, 6.163], [3.386, 1.934, 10.588], [6.946, 0.243, 7.1], [2.54, 2.787, 11.63], [9.324, 8.695, 24.145], [2.32, 2.197, 22.576], [7.569, 4.601, 24.571], [7.572, 0.787, 23.056], [9.318, 2.2, 22.573], [4.071, 0.787, 23.059], [4.059, 5.068, 19.191], [7.692, 10.248, 17.188], [2.32, 7.445, 22.56], [0.572, 9.839, 24.577], [9.441, 2.578, 14.884], [7.575, 9.844, 24.577], [9.322, 4.918, 22.757], [5.822, 8.696, 24.149], [5.82, 10.172, 22.767], [0.573, 6.033, 23.039], [7.69, 3.575, 20.446], [0.224, 10.349, 17.025], [4.068, 9.843, 24.582], [2.051, 5.954, 14.74], [9.327, 7.446, 22.557], [2.322, 3.451, 24.158], [5.821, 3.454, 24.153], [7.57, 2.158, 24.528], [2.303, 2.492, 20.386], [9.32, 3.452, 24.155], [9.323, 10.172, 22.761], [0.676, 8.073, 15.729], [4.144, 10.341, 19.125], [7.451, 5.061, 19.091], [4.073, 2.156, 24.533], [4.329, 2.127, 17.338], [5.817, 7.691, 20.444], [0.572, 0.786, 23.055], [9.291, 2.338, 20.55], [0.578, 8.843, 20.587], [0.572, 7.397, 24.515], [9.323, 7.534, 20.423], [0.572, 4.595, 24.573], [0.76, 5.156, 18.957], [4.339, 5.025, 17.094], [5.902, 1.063, 19.039], [5.822, 4.919, 22.751], [7.574, 7.403, 24.51], [5.817, 2.198, 22.572], [2.324, 4.916, 22.759], [2.314, 7.749, 20.444], [7.572, 6.036, 23.037], [2.408, 1.11, 15.423], [4.073, 4.6, 24.573], [7.576, 6.266, 20.892], [2.321, 8.694, 24.147], [0.526, 1.067, 20.904], [7.488, 10.225, 19.249], [0.567, 2.152, 24.53], [4.096, 6.347, 20.895], [7.643, 8.76, 20.678], [7.582, 1.032, 20.953], [5.824, 7.448, 22.558], [2.372, 6.399, 18.989], [2.379, 3.888, 18.883], [0.326, 3.571, 20.236], [8.709, 9.781, 14.9], [0.592, 6.286, 20.834], [4.075, 7.402, 24.51], [3.235, 9.194, 14.624], [5.784, 2.452, 20.463], [2.322, 10.17, 22.764], [5.87, 6.33, 18.957], [4.076, 1.098, 20.859], [4.072, 6.034, 23.038], [0.58, 10.336, 19.178], [6.946, 3.1, 12.646], [3.985, 8.885, 20.572], [2.235, 9.165, 18.582], [9.632, 6.787, 11.773], [2.462, 9.601, 16.248], [0.994, 3.836, 14.871], [6.387, 10.182, 14.84], [2.275, 1.068, 18.994], [3.506, 3.466, 15.016], [4.329, 6.172, 15.042], [7.904, 3.751, 17.515], [5.41, 3.277, 16.489], [4.932, 1.461, 14.238], [4.246, 10.047, 17.012], [5.73, 3.804, 18.876], [4.055, 3.604, 20.701], [9.219, 8.864, 16.547], [7.072, 1.844, 15.853], [9.347, 8.911, 18.803], [5.826, 9.081, 18.966], [9.296, 6.012, 18.963], [6.113, 4.407, 15.146], [2.921, 7.437, 16.593], [9.235, 1.142, 18.915], [8.923, 2.106, 16.674], [5.721, 7.852, 14.148]]}, "run_times": ["melt and quench of 2 cells with the learned potential PET-MAD, 64 runs (170 atoms): 2,102 to 7,234 s each on 4 vCPUs (AMD EPYC, Intel Xeon).", "r²SCAN relaxation, 128 runs (170 atoms): 391 to 4,549 s each on 16 vCPUs (AMD EPYC, Intel Xeon).", "HSE06 single point, 4 runs (170 atoms): 601 to 2,364 s each on 16 vCPUs (AMD EPYC, Intel Xeon)."]}